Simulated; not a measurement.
{"formula": "InGaSnF6", "space_group": "P3m1", "property": "spin–orbit splittings at the band edges", "method": {"name": "r²SCAN with spin–orbit coupling", "program": "dft", "known_error": "In our tests on 11 semiconductors with no atom heavier than tellurium, r²SCAN's split-off energies were typically 5% under the measured ones (in Carrier and Wei, arXiv:cond-mat/0403409), while its gaps are usually too narrow, and its spin splittings have had only one test against measurement (Sakano et al., arXiv:1205.3005)."}, "notes": ["The bands, and so the gap, were made self-consistent with spin–orbit coupling, with no atom moved.", "Coordinates of k are in the reciprocal axes of the conventional cell.", "The remaining notes are on the crystal's structure and ground state.", "The gap of a halide in r²SCAN+rVV10 is typically 25 to 35% too narrow, by our tests."], "values": {"r²SCAN_gap_without_the_coupling_eV": 3.28, "r²SCAN_gap_with_the_coupling_eV": 3.2, "valence_top_at": "near k = (0.33, 0.33, 0.46)", "conduction_bottom_at": "K", "valence_spin_splitting_meV": 2, "conduction_spin_splitting_meV": 120}, "structure": {"cell": {"a": 5.692, "c": 4.987}, "sites": [["In", "1a", 0, 0, 0], ["Ga", "1b", "1/3", "2/3", 0.4426], ["Sn", "1c", "2/3", "1/3", 0.5212], ["F", "3d", 0.174, 0.826, 0.6454], ["F", "3d", 0.4981, 0.5019, 0.2327]], "relaxed_in": "r²SCAN+rVV10", "starting_structure": "a calculated one from the Alexandria database"}, "ground_state": {"method": "r²SCAN+rVV10", "program": "dft", "energy_above_hull_meV_per_atom": 80, "magnetic_order": "none"}, "notes_on_the_results": {"notes": ["Without the coupling, neither edge is a threefold level that lies clear of the other bands, so no split-off energy is given.", "Spins at the valence edge: the band's two branches lie 2.2 meV apart. The edge is a valley away from the k-points at which time reversal makes them meet, so it has no linear coefficient.", "Spins at the conduction edge: the band's two branches lie 118 meV apart, with their spins along [0 0 1]. The edge is a valley away from the k-points at which time reversal makes them meet, so it has no linear coefficient. Of such points the band comes nearest to the edge at M, 348 meV higher, near which its branches part by 2αk, with α of 0.46 eV Å along [0 1 0], 0.13 roughly along [2 1 3], and next to nothing at right angles to both.", "The remaining notes are on the crystal's structure and ground state.", "The crystal's relaxation began in space group P3 with 9 atoms in the primitive cell, and ended within 0.03 Å of the higher symmetry of space group P3m1."]}, "run_times": {"this_property": ["r²SCAN single point, 2 runs (9 atoms): 9 s (80 k-points) and 18 s (324 k-points) on 4 vCPUs (AMD EPYC).", "r²SCAN single point with band energies, 2 runs (9 atoms, 80 k-points): 8 s (bands at 21 k-points) and 18 s (bands at 106 k-points) on 4 vCPUs (AMD EPYC).", "r²SCAN+SOC single point with band energies (9 atoms, 80 k-points, with a search for the band edges over many further k-points): 16 s on 16 vCPUs (AMD EPYC).", "Together these used 7.8 vCPU-minutes."]}}